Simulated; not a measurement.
{"formula": "C30H28B2N2O4", "space_group": "P-1", "property": "band gap under pressure", "method": {"name": "r²SCAN+rVV10, from cells of slightly less and more volume with the shape and atoms relaxed, at 0 K", "program": "dft", "known_error": "In our tests of r²SCAN on nine mostly stiff crystals without moments, the gap's dE/d ln V was on average 1.0 eV from the measured one and its dE/dP 7 meV per GPa, though a soft crystal's error per GPa can be many times that."}, "notes": ["Its molecules, chains or layers are only weakly bound to one another, so the modulus, and any slope per GPa, is rough.", "The remaining notes are on the crystal's structure and ground state.", "In a crystal of molecules, the gap in r²SCAN+rVV10 was typically 35 to 45% narrower than by G₀W₀ in our tests."], "caution": "Some of these results are doubtful; see the notes after them.", "values": {"gap_slope_with_pressure_meV_per_GPa": -82.0, "gap_slope_with_log_volume_eV": 0.99, "least_direct_gap_slope_with_log_volume_eV": 0.9, "hydrostatic_bulk_modulus_GPa": 12.1}, "structure": {"cell": {"a": 7.577, "b": 9.02, "c": 10.26, "alpha": 112.48, "beta": 98.6, "gamma": 109.09}, "sites": [["C", "2i", 0.0143, 0.3146, 0.3127], ["C", "2i", 0.0479, 0.852, 0.8068], ["C", "2i", 0.0674, 0.0545, 0.187], ["C", "2i", 0.1622, 0.8684, 0.4368], ["C", "2i", 0.1923, 0.3868, 0.4236], ["C", "2i", 0.2087, 0.677, 0.2244], ["C", "2i", 0.2287, 0.4544, 0.0029], ["C", "2i", 0.2448, 0.122, 0.2985], ["C", "2i", 0.2686, 0.631, 0.0952], ["C", "2i", 0.2766, 0.4097, 0.8731], ["C", "2i", 0.3046, 0.2902, 0.4166], ["C", "2i", 0.3219, 0.9809, 0.5867], ["C", "2i", 0.3579, 0.7647, 0.0557], ["C", "2i", 0.3685, 0.5434, 0.836], ["C", "2i", 0.4092, 0.7185, 0.9248], ["H", "2i", 0.018, 0.9254, 0.0926], ["H", "2i", 0.0768, 0.6134, 0.6812], ["H", "2i", 0.0676, 0.9352, 0.4269], ["H", "2i", 0.0726, 0.7407, 0.4288], ["H", "2i", 0.129, 0.5719, 0.2492], ["H", "2i", 0.1862, 0.9092, 0.8941], ["H", "2i", 0.1607, 0.3553, 0.0371], ["H", "2i", 0.2438, 0.5187, 0.5149], ["H", "2i", 0.2479, 0.2738, 0.8026], ["H", "2i", 0.2489, 0.9944, 0.6725], ["H", "2i", 0.4106, 0.5097, 0.7356], ["H", "2i", 0.4043, 0.1127, 0.5982], ["H", "2i", 0.4425, 0.3462, 0.5039], ["H", "2i", 0.4788, 0.821, 0.8947], ["B", "2i", 0.3658, 0.0036, 0.2899], ["O", "2i", 0.387, 0.9298, 0.1376], ["O", "2i", 0.4454, 0.8957, 0.5974], ["N", "2i", 0.2405, 0.8378, 0.3118]], "relaxed_in": "r²SCAN+rVV10", "starting_structure": "a measured one from the Crystallography Open Database"}, "ground_state": {"method": "r²SCAN+rVV10", "program": "dft", "energy_above_hull_meV_per_atom": 200, "band_gap_eV": 2.57, "magnetic_order": "none"}, "notes_on_the_results": {"notes": ["With 2% less and more volume (steps of 0.02 in ln V), and the shape and atoms relaxed, the pressure changes by +0.26 and −0.22 GPa, which is a bulk modulus of 12.1 GPa. Each 1% of volume changes a by 0.77%, b by 0.14% and c by 0.05%, and the angles too.", "The r²SCAN+rVV10 gap changes by −20 meV when squeezed and by +20 meV when stretched, so dE/d ln V is 0.99 eV and dE/dP is −82.0 meV per GPa.", "The least direct gap changes by −18 meV when squeezed and by +18 meV when stretched, so its dE/d ln V is 0.90 eV and its dE/dP is −74.4 meV per GPa.", "A slope of under 1 eV in the volume is within the method's error, so even its sign is unsure."]}, "run_times": {"this_property": ["r²SCAN+rVV10 relaxation in a fixed cell, 11 runs (66 atoms, 80 k-points): from 50 s (2 steps) to 3.0 min (9 steps) on 16 vCPUs, summing to 20 min.", "r²SCAN+rVV10 single point with band energies, 3 runs (66 atoms, 18 k-points, bands at 67 k-points): 20 to 32 s each on 16 vCPUs (Intel Xeon), summing to 75 s.", "Together these used 5.8 vCPU-hours."]}}